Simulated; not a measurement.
{"formula": "TiTaMn", "space_group": "Imma", "property": "electric field gradients and quadrupole couplings", "method": {"name": "r²SCAN", "program": "dft", "known_error": "In our tests on 74 crystals, none a known magnet or with a U, 83 quadrupole couplings lay typically 10% from the measured ones, but small ones can be far off, and in four salts with nearly degenerate d orbitals Fe's Mössbauer splittings were mostly 1.6 to 3 times too large."}, "notes": ["The gradients are for atoms at rest. Vzz is the tensor's principal value of largest size. A coupling is the size of eQVzz/h, for the isotope's tabulated quadrupole moment Q (Stone, IAEA, INDC(NDS)-0833, 2021).", "Spin–orbit coupling is left out, which can move the gradients at and beside Ta. In our tests it moved some heavy elements' by next to nothing, and Bi's in Bi₂Se₃ by over half.", "The gradients are those of the magnetic state, whose order, uneven filling of the orbitals or slight distortion can give a site a gradient or an asymmetry that the structure's symmetry forbids. Where it makes a site's atoms differ, the largest is given. An NQR line leaves out the hyperfine field of that order, which would split it.", "The remaining notes are on the crystal's structure and ground state.", "r²SCAN can give a metal moments that are too large, or that the real one lacks, and can choose the wrong order."], "caution": "Some of these results are doubtful; see the notes after them.", "structure": {"cell": {"a": 5.161, "b": 5.394, "c": 6.923}, "sites": [["Ti", "4e", 0, 0.25, 0.6178], ["Ta", "4a", 0, 0, 0], ["Mn", "4c", 0.25, 0.25, 0.25]], "relaxed_in": "r²SCAN", "starting_structure": "a guess, made by putting other elements into a known structure and scaling its cell"}, "values": {"sites": {"Ti": {"Vzz_1e21_V_per_m2": 2.61, "asymmetry": 0.03, "isotope": "49Ti", "quadrupole_coupling_size_MHz": 15.6, "highest_NQR_line_MHz": 3.34}, "Ta": {"Vzz_1e21_V_per_m2": 5.08, "asymmetry": 0.98, "isotope": "181Ta", "quadrupole_coupling_size_MHz": 389, "highest_NQR_line_MHz": 74.9}, "Mn": {"Vzz_1e21_V_per_m2": -2.68, "asymmetry": 0.91, "Vzz_axis": "towards a neighbouring Mn", "isotope": "55Mn", "quadrupole_coupling_size_MHz": 21.4, "highest_NQR_line_MHz": 5.73}}}, "ground_state": {"method": "r²SCAN", "program": "dft", "energy_above_hull_meV_per_atom": 123, "magnetic_order": "ferrimagnetic"}, "notes_on_the_results": {"notes": ["By Löwdin's projections, Mn's d orbitals hold 5.89 electrons, and dxy + dx²−y² − (dxz + dyz)/2 − dz² is −0.03, with z along the axis of Vzz. These counts move charge from anions to cations, so they compare only between sites with like neighbours, and to about 0.03 electron. A positive imbalance makes Vzz more positive, but uneven p orbitals, which aren't counted, often outweigh it.", "At Ti and Ta, a coarser mesh of k-points may change the gradient by up to a quarter, or by 0.04 × 10²¹ V/m² where it is small.", "Where the asymmetry is near 1, Vzz's sign and axis say little."]}, "run_times": {"this_property": ["r²SCAN single point with electric field gradients, 2 runs (6 atoms, spin-polarised): 36 s (2,000 k-points) and 90 s (16×16×16 k-mesh) on 16 vCPUs (Intel Xeon).", "r²SCAN single point (6 atoms, 10×10×10 k-mesh, spin-polarised): 36 s on 16 vCPUs (Intel Xeon).", "Together these used 43 vCPU-minutes."]}}